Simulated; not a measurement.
{"material": "GaN with B on 4.17% of the cation sites, stress-free", "series": ["GaN with 2 X on cation sites, in a cell of 48 formula units, stress-free: the element X changes", "Wurtzites with 2 B on cation sites, in a cell of 48 formula units, stress-free: the host changes", "GaN with n B on cation sites, in a cell of 48 formula units, stress-free: the number n changes"], "method": "Plane-wave PAW DFT in our DFT code, with static nuclei, in a neutral periodic cell of 48 formula units, Ga46B2N48. Structures were searched with the learned potential PET-MAD, which also proposed the steps, and relaxed on r²SCAN+rVV10's forces at the k-point (¼, ¼, ¼). Values in r²SCAN, PBEsol and LDA are each relaxed again in that functional, on its own lattice, and HSE06's are single points on the r²SCAN+rVV10 structures. Energies, gaps and charges are taken on four k-points that include Γ, after a search for lower electronic states, which also tries spin in the main method, and in the others if the gap is narrow. A gap is between the last filled and the first empty level there, a defect's included. The smooth cutoff is centred at 570 eV, or 510 eV in HSE06. The cell's size and c/a are free, and it keeps its hexagonal shape. The cations are in one fixed quasi-random arrangement. Coordinations are Hoppe's effective ones, with their weighted bond lengths. The dopants' and vacancies' sites aren't searched again in the reversed state, so it can differ in energy. Uniform reversal is a climbing elastic band on which the columns of atoms along c are held in step. The atoms are otherwise free. A barrier is its top over the starting state. That top wasn't tested for a second unstable direction, so a lower way may lie beside it. The polarisation is half the charge that a reversal moves along c, by Berry phases. Those phases, and the images' and the reversed state's energies, are at (¼, ¼, ¼). The steepest slope is the field along c at which the band's own path would run downhill throughout. Nothing is relaxed in a field, so it only estimates the intrinsic coercive field. Real films switch by nuclei and moving walls, at lower fields. The free path holds no atoms, and its barrier depends on the cell's size. It was searched with PET-MAD, on which its way between the saddles rests. The other methods have only the saddle that is highest in the main one.", "known_errors": ["The checks against measurements give mean differences, for r²SCAN+rVV10 unless another method is named. Our marks were set beforehand. A value's is in brackets, and changes between compositions or stresses have to be within 50% of their size, with 80% going the right way.", "The polarisation, against the remanent one of AlScN, AlBN, AlYN, AlGdN, GaScN and ZnMgO films: 7% off on 15 values (mark 10%); the changes are 37% off; 6 of 6 go the right way. This met our marks.", "The steepest slope of a uniform reversal's energy against its polarisation, in stress-free cells, against alloy films' coercive fields: 4.0 times as large on 9 values (mark 50%). This missed our marks. In clamped AlScN it's 6 times. Films switch by nuclei and moving walls.", "That slope's relative changes, against those of coercive fields: the changes are 39% off; 12 of 14 go the right way. This met our marks.", "Barriers have no measured values. Other dopants weren't checked, nor the effects of vacancies.", "VASP's r²SCAN+rVV10 differs by 1% on 6 barriers (of 228 meV per formula unit on average).", "In undoped crystals, on 24 barriers (of 409 meV per formula unit on average), the differences from the RPA are 3% for r²SCAN+rVV10, 4% for r²SCAN, 8% for PBEsol, 4% for LDA and 2% for HSE06.", "The free path is searched twice, the second time harder, and the lower sound one is kept. ", "Our DFT code warns that the Berry phases' mesh is coarse, but 2×2×4 k-points changed 7 polarisations by 0.2% at most.", "Another quasi-random arrangement of the dopants changed 12 uniform barriers by 4% on average, and 19 meV per formula unit at most."], "starting_state": {"r²SCAN+rVV10": {"a_A": 3.151, "c_A": 5.134, "c_over_a": 1.629, "mean_u": 0.3766, "least_and_most_buckling_of_a_column_A": [0.6, 0.78], "volume_per_cation_site_A3": 22.07, "by_element": {"Ga": {"coordination": 4.0, "bond_A": 1.941, "bader_charge_e": 1.67}, "B": {"coordination": 4.0, "bond_A": 1.656, "bader_charge_e": 2.2}, "N": {"coordination": 3.8, "bond_A": 1.916, "bader_charge_e": -1.69}}}, "gap_eV": {"r²SCAN+rVV10": 2.47, "HSE06": 3.37}}, "uniform_reversal": {"by the layered hexagonal structure": {"motion": "Each buckled layer flattens, and buckles the other way.", "barrier_meV_per_formula_unit": {"r²SCAN+rVV10": 472.4, "r²SCAN": 472.0, "PBEsol": 453.5, "LDA": 474.3, "HSE06": 469.0}, "polarisation_uC_per_cm2": {"r²SCAN+rVV10": 136.5, "r²SCAN": 135.9, "PBEsol": 136.1, "LDA": 139.0}, "steepest_slope_as_a_field_there_and_back_MV_per_cm": {"r²SCAN+rVV10": [38.4, 38.4], "r²SCAN": [38.5, 38.6], "PBEsol": [37.0, 37.2], "LDA": [39.1, 39.1]}, "reversed_state's_energy_meV_per_formula_unit": {"r²SCAN+rVV10": 0.0, "r²SCAN": 0.0, "PBEsol": 0.0, "LDA": 0.0}, "r²SCAN+rVV10": {"anions'_mean_travel_against_the_cations_A": 1.267, "effective_charge_of_an_anion_over_that_travel_e": -2.97, "images": {"charge_switched_uC_per_cm2": [0.0, 4.0, 11.3, 26.7, 53.7, 91.9, 136.5, 180.9, 219.4, 246.5, 262.1, 269.1, 273.1], "energy_meV_per_formula_unit": [0.0, 10.6, 43.2, 119.3, 258.4, 409.6, 473.2, 410.1, 258.1, 118.5, 41.7, 10.6, 0.0], "largest_force_left_eV_per_A": 0.03}}, "top": {"r²SCAN+rVV10": {"a_A": 3.251, "c_A": 4.845, "c_over_a": 1.49, "mean_u": 0.5, "least_and_most_buckling_of_a_column_A": [0.0, 0.0], "volume_per_cation_site_A3": 22.18, "by_element": {"Ga": {"coordination": 3.4, "bond_A": 1.917, "bader_charge_e": 1.7}, "B": {"coordination": 3.0, "bond_A": 1.521, "bader_charge_e": 2.26}, "N": {"coordination": 3.1, "bond_A": 1.867, "bader_charge_e": -1.72}}}, "gap_eV": {"r²SCAN+rVV10": 2.1, "HSE06": 2.95}}}}, "lowest_free_path_found": {"search": "PET-MAD relaxed 10 paths, towards 1 reversed state. The one that was kept, by its r²SCAN+rVV10 top, began as the route by the layered hexagonal structure, taken by single columns. It has 22 high summits in PET-MAD, of which r²SCAN+rVV10 refined 1.", "barrier_meV_per_formula_unit": {"r²SCAN+rVV10": 114.8, "r²SCAN": 108.6, "PBEsol": 107.6, "LDA": 115.5, "HSE06": 104.8}, "r²SCAN+rVV10": {"barrier_eV_per_cell": 5.51, "barrier_over_the_lowest_uniform_one": 0.24, "columns_at_the_top": {"under a fifth of the way": 8, "on their way": 1, "over four fifths of the way": 15}}, "top": {"r²SCAN+rVV10": {"a_A": 3.164, "c_A": 5.22, "c_over_a": 1.65, "mean_u": 0.5375, "least_and_most_buckling_of_a_column_A": [-0.81, 0.82], "volume_per_cation_site_A3": 22.62, "by_element": {"Ga": {"coordination": 3.9, "bond_A": 1.938, "bader_charge_e": 1.67}, "B": {"coordination": 4.0, "bond_A": 1.645, "bader_charge_e": 2.22}, "N": {"coordination": 3.8, "bond_A": 1.911, "bader_charge_e": -1.69}}}, "gap_eV": {"r²SCAN+rVV10": 2.32, "HSE06": 3.21}}}, "changes": {"from": "GaN, stress-free", "the barrier to uniform reversal by the layered hexagonal structure, in meV per formula unit": {"r²SCAN+rVV10": -17.8, "r²SCAN": -23.4, "PBEsol": -14.6, "LDA": -12.7, "HSE06": -20.7, "methods_agree_on_the_sign": "yes"}, "the barrier on the lowest free path found, in meV per formula unit": {"r²SCAN+rVV10": -11.4, "r²SCAN": -11.4, "PBEsol": -10.9, "LDA": -11.1, "HSE06": -11.6, "methods_agree_on_the_sign": "yes"}, "the polarisation that reverses by the layered hexagonal structure, in μC/cm²": {"r²SCAN+rVV10": 2.3, "r²SCAN": 2.4, "PBEsol": 2.4, "LDA": 2.4, "methods_agree_on_the_sign": "yes"}}, "r²SCAN+rVV10_structure_at_the_top_by_the_layered_hexagonal_structure": {"cell_A": [[9.754, 0.0, 0.0], [0.0, 11.263, 0.0], [0.0, 0.0, 9.689]], "fractional_positions": {"Ga": "0.9967 0.9993 0.9738; 0.1647 0.2505 0.9722; 0.9966 0.1655 0.2284; 0.1675 0.4125 0.2258; 0.0098 0.9988 0.4638; 0.1742 0.2383 0.4661; 0.0000 0.1664 0.7099; 0.1671 0.4160 0.7120; 0.0000 0.5002 0.9784; 0.1654 0.7484 0.9830; 0.9902 0.6678 0.2244; 0.1702 0.9196 0.2100; 0.0033 0.5012 0.4599; 0.1738 0.7603 0.4545; 0.0033 0.6674 0.7145; 0.1689 0.9170 0.7275; 0.3344 0.9988 0.9709; 0.5024 0.2524 0.9742; 0.3375 0.1613 0.2088; 0.5067 0.4255 0.2246; 0.4933 0.2412 0.4637; 0.3328 0.1642 0.7301; 0.4976 0.4143 0.7141; 0.3330 0.4994 0.9787; 0.5030 0.7463 0.9576; 0.3454 0.6671 0.2226; 0.5050 0.9071 0.2066; 0.3337 0.4999 0.4603; 0.4950 0.7596 0.4817; 0.3299 0.6663 0.7161; 0.4970 0.9203 0.7307; 0.6701 0.0003 0.9722; 0.8329 0.2507 0.9763; 0.6663 0.1667 0.2280; 0.8258 0.4284 0.2222; 0.6546 0.9995 0.4656; 0.8325 0.2542 0.4625; 0.6670 0.1673 0.7096; 0.8353 0.4161 0.7161; 0.6672 0.5024 0.9582; 0.8311 0.7496 0.9608; 0.8262 0.9064 0.2338; 0.6625 0.5053 0.4795; 0.8297 0.7470 0.4783; 0.6656 0.6678 0.7174; 0.8346 0.9182 0.7053", "B": "0.3341 0.9986 0.4675; 0.6659 0.6680 0.2208", "N": "0.9973 0.9943 0.2326; 0.1693 0.2447 0.2284; 0.9978 0.1676 0.4633; 0.1699 0.4108 0.4700; 0.0022 0.9998 0.7050; 0.1680 0.2483 0.7099; 0.9996 0.1654 0.9749; 0.1653 0.4163 0.9677; 0.0022 0.4990 0.2250; 0.1681 0.7516 0.2254; 0.0027 0.6723 0.4557; 0.1982 0.9324 0.4678; 0.0004 0.5013 0.7134; 0.1670 0.7510 0.7120; 0.9978 0.6669 0.9832; 0.1607 0.9145 0.9697; 0.3397 0.9946 0.1843; 0.5010 0.2535 0.2275; 0.3347 0.1336 0.4655; 0.4990 0.4131 0.4609; 0.3323 0.0007 0.7542; 0.4973 0.2484 0.7105; 0.3340 0.1718 0.9734; 0.5027 0.4182 0.9777; 0.3325 0.4989 0.2176; 0.5313 0.7362 0.2217; 0.3355 0.6672 0.4564; 0.4687 0.9304 0.4666; 0.3338 0.5007 0.7214; 0.4927 0.7540 0.7176; 0.3344 0.6678 0.9823; 0.5073 0.9127 0.9707; 0.6645 0.9995 0.2318; 0.8301 0.2558 0.2183; 0.6675 0.1677 0.4707; 0.8307 0.4220 0.4599; 0.6656 0.9988 0.7060; 0.8347 0.2503 0.7206; 0.6662 0.1659 0.9669; 0.8320 0.4184 0.9784; 0.6653 0.5330 0.2228; 0.8018 0.7342 0.2205; 0.6602 0.6720 0.5040; 0.8319 0.9150 0.4629; 0.6660 0.4948 0.7149; 0.8392 0.7522 0.7186; 0.6677 0.6660 0.9340; 0.8330 0.9157 0.9762"}}, "run_times": ["one route's r²SCAN+rVV10 relaxations and elastic bands in our DFT code, with starts and steps from PET-MAD (96 atoms): 742 s on 4 vCPUs (AMD EPYC).", "a search for paths with PET-MAD, and its r²SCAN+rVV10 saddles in our DFT code (96 atoms): 2,603 s on 8 vCPUs (AMD EPYC).", "a search for paths with PET-MAD, and its r²SCAN+rVV10 saddles in our DFT code (96 atoms): 3,429 s on 16 vCPUs (AMD EPYC).", "r²SCAN+rVV10 single points in our DFT code, with a search for lower electronic states and Bader charges (96 atoms): 213 s on 16 vCPUs (AMD EPYC).", "the phases, bands and saddle relaxed again in r²SCAN, in our DFT code, with steps from PET-MAD (96 atoms): 730 s on 8 vCPUs (AMD EPYC).", "r²SCAN single points in our DFT code, with a search for lower electronic states (96 atoms): 46 s on 16 vCPUs (AMD EPYC).", "the phases, bands and saddle relaxed again in PBEsol, in our DFT code, with steps from PET-MAD (96 atoms): 538 s on 8 vCPUs (AMD EPYC).", "PBEsol single points in our DFT code, with a search for lower electronic states (96 atoms): 35 s on 16 vCPUs (AMD EPYC).", "the phases, bands and saddle relaxed again in LDA, in our DFT code, with steps from PET-MAD (96 atoms): 457 s on 8 vCPUs (AMD EPYC).", "LDA single points in our DFT code, with a search for lower electronic states (96 atoms): 35 s on 16 vCPUs (AMD EPYC).", "HSE06 single points in our DFT code, with a search for lower electronic states (96 atoms): 47 s on one H200.", "r²SCAN+rVV10 single points in our DFT code, with a search for lower electronic states and Berry phases (96 atoms): 123 s on 8 vCPUs (AMD EPYC).", "r²SCAN single points in our DFT code, with a search for lower electronic states and Berry phases (96 atoms): 70 s on 16 vCPUs (AMD EPYC).", "PBEsol single points in our DFT code, with a search for lower electronic states and Berry phases (96 atoms): 81 s on 16 vCPUs (AMD EPYC).", "LDA single points in our DFT code, with a search for lower electronic states and Berry phases (96 atoms): 54 s on 16 vCPUs (AMD EPYC)."]}